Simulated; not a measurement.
{"subject": "A step of wet etching: the Si–O bond of Si(OSi(OH)₃)₂F–OSi(OH)₃, attacked in water by HF with H₃O⁺, with 3 further water molecules", "context": "The cluster is a free molecule that stands for one site of SiO₂, with no lattice to hold it. The etchant is met in acidified HF. Clusters and etchants are crossed systematically, so this needn't be a workable etch, and one step's rate isn't a film's etch rate.", "cluster_smiles": "O[Si](O)(O)O[Si:1](F)(O[Si](O)(O)O)[O:2][Si](O)(O)O", "etchant_smiles": "[FH:3].[OH3+]", "numbered_atoms": "1 is the centre, 2 leaves it, and 3 or an atom like it attacks. Protons on N, O, S and halogens are free to move, so the names are of the starting forms.", "total_charge": 1, "method": {"search": "A learned potential (OrbMol-v2), with a correction for the solvent that we fitted to DFT, searched at random for the complexes, intermediates and saddles, with protons passing directly or by way of the other molecules. It kept only paths on which the named etchant breaks the named bond, though a water may bind the centre too, and which leave the cluster's other bonds whole. So an attack by another of the molecules, on another bond or on a capping group may be faster. Most of that search ran on a quicker network that we taught to copy the potential, which then refined the lowest. All structures are closed shells, so no path by way of radicals, or of the solid's own electrons and holes, was searched.", "structures_and_vibrations": "B3LYP-D4 in PySCF, in a C-PCM continuum of water with SMD's radii (but at least 2 Å for metals), then converged the lowest candidates, followed each saddle downhill to both its ends by relaxations in short steps, and gave the vibrations, by differences of its forces. Its basis is def2-SVP on H to F, and def2-TZVP on heavier atoms without the main groups' f functions, with diffuse functions on N, chalcogens and halogens. Every structure, vibration and energy here is from DFT or beyond. ", "energies": "Final energies are single points by PySCF, in the def2-TZVPD basis with density fitting, in SMD's continuum of water at 25 °C, with SMD18's radii for Br and I and at least 2 Å for each metal. Elements past Kr have def2's scalar-relativistic core potentials, and there is no other relativity, no spin–orbit coupling and no counterpoise correction. The second continuum is C-PCM, with 1.2 times the van der Waals radii (1.32 Å for H, and at least 2.4 Å for metals) and no surface tensions. The values in a vacuum are on the same structures. There most ions with two or more negative charges don't bind their last electrons, which only the basis holds in. CCSD(T) is a composite estimate of its basis limit in a vacuum, with ωB97M-V's solvation energy added: Hartree–Fock in quadruple zeta, MP2's correlation extrapolated from triple and quadruple zeta (both by PySCF), and Psi4's DLPNO-CCSD(T) less its local MP2 in triple zeta, with its normal cut-offs, but for a tight one on pairs and looser ones on triples. The bases are jun-cc-pV(n+d)Z for H, B to F and Al to Cl, cc-pwCVnZ for the d block, and aug-cc-pwCVnZ less its highest diffuse shell for the heavier p block, with core potentials from Cu on. The d block's outer cores and the heavier p block's d shells are correlated, and other cores are frozen. On 14 small reactions of ours, the local approximation was 0.014 eV (0.6% of their mean size) from canonical CCSD(T) on average, and at most 0.04 eV (3%), and bound every complex a little too weakly.", "charges_and_bond_orders": "Charges, Wiberg's bond orders (both in intrinsic atomic orbitals) and frontier levels are ωB97M-V's in SMD. Atoms are numbered by their lines in that point's own structure, and angles are in degrees.", "free_energies": "A free energy adds to each method's energy the zero-point and thermal terms of a rigid rotor and harmonic oscillator, with Grimme's free-rotor entropy for soft modes, at 1 mol/L. Each state is the lowest arrangement that was found for it, with no symmetry number or entropy of conformers, so values are for one bond. Changes of conformer and of hydrogen bonds, the moves of protons away from an intermediate's centre or within the reactants' and products' complexes, and a metal's uptake of water are all taken to be fast.", "barriers_and_rates": "The barrier is the largest rise in free energy along the path, from the separate reactants, their complex, or any intermediate that is reached before that rise's top. B3LYP-D4, with estimated thermal terms, judges which minima off the path are so reached. But where such a minimum seemed deep enough to raise the barrier, and its way in lay within about 30 kJ/mol of that top, ωB97M-V at 25 °C settles it for all methods. Every method's barrier is along the path that is lowest by ωB97M-V, which needn't be its own lowest. Rates are Eyring's, with no tunnelling or recrossing. The continuum is that of pure water at 25 °C at every temperature, which is a rough stand-in for a hot or concentrated bath, and its own entropy is counted in the energy. Bringing molecules together costs a gas's entropy here, so a barrier from the separate reactants probably grows too fast with temperature, by roughly 15 kJ/mol in 100 K, and these rates give no reliable activation energy."}, "known_errors": "These calculations missed their check against measurements, in every method. On 31 measured rates of molecules in water, ωB97M-V's barriers are 13 kJ/mol (17%) off on average, which is over a hundredfold in rate. It orders 49 of 53 clearly different pairs of molecules' rates rightly, but its differences are about as far off as the measured ones are large. Against 19 etch rates of Si, Ge and their compounds, each taken as one site's barrier, it's 27 kJ/mol (30%) off, and orders only 16 of 21 clear pairs rightly, so it doesn't predict selectivities. Its 22 activation energies are 30 kJ/mol (51%) too low on average. No molecule tested an oxidation, fluoride's attack on Si, or any bond of Si or Ge but Si–O, and nothing tested HfO₂, ZrO₂, a low-k film or any III–V compound but AlN. For Si–O bonds, ωB97M-V's barriers are 13 kJ/mol (19%) too high on average for four methylsiloxanes with H₃O⁺ and OH⁻, but 30 (30%) too low against six etch rates of silica. In our own tests, three new searches in place of the one, with an earlier and less thorough way of following them up, moved 102 barriers by 4 kJ/mol (6%) on average, 13 of them by over 10, and by at most 26. Converging and vibrating the structures again in a triple-zeta basis on every atom moved 21 smaller cases' barriers by 1.2 kJ/mol (1.4%) on average, and by at most 4. The forces leave out the grid's response. Adding it, on a finer grid, moved 34 structures' free energies by 0.3 kJ/mol on average (0.4% of a typical barrier), and by at most 3.", "separate_reactants": {"about": "The zero of every level is the cluster alone at 1 mol/L, and the etchant together with its waters at 1 mol/L, each in the continuum. That leaves out the coming together of HF and H₃O⁺ from a dilute bath, whose free energy is +21 kJ/mol by ωB97M-V at 1 mol/L, from three waters round each.", "cluster": {"centre": "Si6", "centre's_charge": 2.04, "centre's_neighbours": [{"atoms": "Si6–O13", "group": "O(Si), which leaves", "length_ang": 1.612, "bond_order": 0.74, "charge": -1.02, "hydrogen_bonds_accepted": 0}, {"atoms": "Si6–O5", "group": "O(Si)", "length_ang": 1.611, "bond_order": 0.74, "charge": -1.02, "hydrogen_bonds_accepted": 0, "angle_from_the_leaving_atom": 111}, {"atoms": "Si6–F7", "group": "F", "length_ang": 1.593, "bond_order": 0.65, "charge": -0.57, "hydrogen_bonds_accepted": 0, "angle_from_the_leaving_atom": 108}, {"atoms": "Si6–O8", "group": "O(Si)", "length_ang": 1.611, "bond_order": 0.74, "charge": -1.02, "hydrogen_bonds_accepted": 0, "angle_from_the_leaving_atom": 111}], "highest_filled_eV": -11.605, "lowest_empty_eV": 0.393}, "etchant_with_its_waters": {"molecules": "HF + H₃O⁺ + 3 H₂O", "highest_filled_eV": -12.274, "imaginary_modes_counted_as_real_per_cm": ["30i"]}}, "mechanism": "associative: the centre takes a new group, and the bond breaks afterwards", "lowest_path_found": [{"point": "the reactants' complex", "molecules": "Si₄H₉O₁₂F + HF + H₃O⁺ + 3 H₂O", "free_energy_at_25_C_kJ_per_mol": {"ωB97M-V": 20.4, "PBE0-D3(BJ)": 13.5, "r²SCAN-D4": 15.9, "LC-ωPBE-D3(BJ)": 22.9, "ωB97M-V in C-PCM": 22.8}, "energy_without_thermal_terms_by_ωB97M-V_kJ_per_mol": -60.6, "centre": "Si6", "centre's_charge": 2.04, "centre's_neighbours": [{"atoms": "Si6–O13", "group": "O(Si), which leaves", "length_ang": 1.601, "bond_order": 0.75, "charge": -1.02, "hydrogen_bonds_accepted": 0}, {"atoms": "Si6–O5", "group": "O(Si)", "length_ang": 1.613, "bond_order": 0.73, "charge": -1.01, "hydrogen_bonds_accepted": 0, "angle_from_the_leaving_atom": 112}, {"atoms": "Si6–F7", "group": "F", "length_ang": 1.597, "bond_order": 0.65, "charge": -0.57, "hydrogen_bonds_accepted": 0, "angle_from_the_leaving_atom": 107}, {"atoms": "Si6–O8", "group": "O(Si)", "length_ang": 1.61, "bond_order": 0.73, "charge": -1.02, "hydrogen_bonds_accepted": 0, "angle_from_the_leaving_atom": 112}]}, {"point": "saddle 1", "what": "Between the two ends of its descents, Si6–F18 forms and H32 moves from F18 to O19.", "unstable_mode_per_cm": "237i", "that_mode_mostly_changes": ["F18–H32", "Si6–F18", "O19–H32"], "free_energy_at_25_C_kJ_per_mol": {"ωB97M-V": 67.8, "PBE0-D3(BJ)": 67.8, "r²SCAN-D4": 63.3, "LC-ωPBE-D3(BJ)": 71.6, "ωB97M-V in C-PCM": 77.2}, "energy_without_thermal_terms_by_ωB97M-V_kJ_per_mol": -15.5, "centre": "Si6", "centre's_charge": 2.0, "centre's_neighbours": [{"atoms": "Si6–O13", "group": "O(Si), which leaves", "length_ang": 1.624, "bond_order": 0.72, "charge": -1.01, "hydrogen_bonds_accepted": 0}, {"atoms": "Si6–O5", "group": "O(Si)", "length_ang": 1.623, "bond_order": 0.71, "charge": -1.01, "hydrogen_bonds_accepted": 0, "angle_from_the_leaving_atom": 118}, {"atoms": "Si6–F7", "group": "F", "length_ang": 1.604, "bond_order": 0.64, "charge": -0.57, "hydrogen_bonds_accepted": 0, "angle_from_the_leaving_atom": 116}, {"atoms": "Si6–O8", "group": "O(Si)", "length_ang": 1.659, "bond_order": 0.64, "charge": -1.02, "hydrogen_bonds_accepted": 0, "angle_from_the_leaving_atom": 101}, {"atoms": "Si6–F18", "group": "F", "length_ang": 2.214, "bond_order": 0.21, "charge": -0.59, "hydrogen_bonds_accepted": 1, "angle_from_the_leaving_atom": 81}], "other_changing_bonds": [{"atoms": "F18–H32", "length_ang": 1.183, "bond_order": 0.37}, {"atoms": "O19–H32", "length_ang": 1.164, "bond_order": 0.46}]}, {"point": "intermediate 1", "what": "an adduct", "molecules": "Si₄H₉O₁₂F₂⁻ + 2 H₃O⁺ + 2 H₂O", "free_energy_at_25_C_kJ_per_mol": {"ωB97M-V": 56.2, "PBE0-D3(BJ)": 57.8, "r²SCAN-D4": 52.2, "LC-ωPBE-D3(BJ)": 59.7, "ωB97M-V in C-PCM": 64.8}, "energy_without_thermal_terms_by_ωB97M-V_kJ_per_mol": -37.6, "centre": "Si6", "centre's_charge": 1.98, "centre's_neighbours": [{"atoms": "Si6–O13", "group": "O(Si), which leaves", "length_ang": 1.665, "bond_order": 0.66, "charge": -1.02, "hydrogen_bonds_accepted": 0}, {"atoms": "Si6–O5", "group": "O(Si)", "length_ang": 1.657, "bond_order": 0.66, "charge": -1.01, "hydrogen_bonds_accepted": 0, "angle_from_the_leaving_atom": 119}, {"atoms": "Si6–F7", "group": "F", "length_ang": 1.636, "bond_order": 0.6, "charge": -0.59, "hydrogen_bonds_accepted": 0, "angle_from_the_leaving_atom": 120}, {"atoms": "Si6–O8", "group": "O(Si)", "length_ang": 1.716, "bond_order": 0.56, "charge": -1.02, "hydrogen_bonds_accepted": 0, "angle_from_the_leaving_atom": 93}, {"atoms": "Si6–F18", "group": "F", "length_ang": 1.761, "bond_order": 0.45, "charge": -0.6, "hydrogen_bonds_accepted": 1, "angle_from_the_leaving_atom": 88}]}, {"point": "saddle 2", "what": "Between the two ends of its descents, Si6–O13 breaks and H35 moves from O22 to O13.", "unstable_mode_per_cm": "396i", "that_mode_mostly_changes": ["O13–H35", "O22–H35"], "free_energy_at_25_C_kJ_per_mol": {"ωB97M-V": 50.8, "PBE0-D3(BJ)": 52.8, "r²SCAN-D4": 44.7, "LC-ωPBE-D3(BJ)": 53.9, "ωB97M-V in C-PCM": 58.6}, "energy_without_thermal_terms_by_ωB97M-V_kJ_per_mol": -28.4, "note": "By ωB97M-V, with the thermal terms, it lies under a neighbouring minimum, and so is no barrier from that side.", "centre": "Si6", "centre's_charge": 1.99, "centre's_neighbours": [{"atoms": "Si6–O13", "group": "O(Si), which leaves", "length_ang": 1.861, "bond_order": 0.44, "charge": -0.94, "hydrogen_bonds_accepted": 1}, {"atoms": "Si6–O5", "group": "O(Si)", "length_ang": 1.64, "bond_order": 0.68, "charge": -1.02, "hydrogen_bonds_accepted": 0, "angle_from_the_leaving_atom": 90}, {"atoms": "Si6–F7", "group": "F", "length_ang": 1.624, "bond_order": 0.62, "charge": -0.59, "hydrogen_bonds_accepted": 0, "angle_from_the_leaving_atom": 87}, {"atoms": "Si6–O8", "group": "O(Si)", "length_ang": 1.639, "bond_order": 0.68, "charge": -1.01, "hydrogen_bonds_accepted": 0, "angle_from_the_leaving_atom": 89}, {"atoms": "Si6–F18", "group": "F", "length_ang": 1.705, "bond_order": 0.51, "charge": -0.61, "hydrogen_bonds_accepted": 1, "angle_from_the_leaving_atom": 176}], "other_changing_bonds": [{"atoms": "O13–H35", "length_ang": 1.273, "bond_order": 0.35}, {"atoms": "O22–H35", "length_ang": 1.156, "bond_order": 0.47}]}, {"point": "the products' complex", "molecules": "Si₃H₆O₈F₂ + SiH₄O₄ + H₃O⁺ + 3 H₂O", "free_energy_at_25_C_kJ_per_mol": {"ωB97M-V": 19.9, "PBE0-D3(BJ)": 22.3, "r²SCAN-D4": 18.0, "LC-ωPBE-D3(BJ)": 27.9, "ωB97M-V in C-PCM": 19.5}, "energy_without_thermal_terms_by_ωB97M-V_kJ_per_mol": -56.7, "centre": "Si6", "centre's_charge": 2.08, "centre's_neighbours": [{"atoms": "Si6–O13", "group": "OH(Si), which leaves", "length_ang": 3.269, "bond_order": 0, "charge": -0.91, "hydrogen_bonds_accepted": 0}, {"atoms": "Si6–O5", "group": "O(Si)", "length_ang": 1.593, "bond_order": 0.76, "charge": -1.01, "hydrogen_bonds_accepted": 0}, {"atoms": "Si6–F7", "group": "F", "length_ang": 1.593, "bond_order": 0.65, "charge": -0.57, "hydrogen_bonds_accepted": 0}, {"atoms": "Si6–O8", "group": "O(Si)", "length_ang": 1.597, "bond_order": 0.76, "charge": -1.02, "hydrogen_bonds_accepted": 0}, {"atoms": "Si6–F18", "group": "F", "length_ang": 1.596, "bond_order": 0.65, "charge": -0.57, "hydrogen_bonds_accepted": 0}]}], "barrier": {"at_25_C_kJ_per_mol": {"ωB97M-V": 67.8, "PBE0-D3(BJ)": 67.8, "r²SCAN-D4": 63.3, "LC-ωPBE-D3(BJ)": 71.6, "ωB97M-V in C-PCM": 77.2}, "range_over_the_methods_kJ_per_mol": 13.9, "that_range_as_percent_of_ωB97M-V's_barrier": 20, "by_ωB97M-V_it_runs": "from the separate reactants to saddle 1", "its_parts_by_ωB97M-V_kJ_per_mol": {"energy_in_a_vacuum": -51.1, "the_continuum": 35.6, "zero_point_energy": 18.4, "thermal_enthalpy": -5.0, "minus_T_times_entropy": 69.9}, "the_same_rise_by_the_structures'_B3LYP-D4_kJ_per_mol": 50.6}, "rates": [{"celsius": 25, "barrier_by_ωB97M-V_kJ_per_mol": 67.8, "log10_of_the_rate_per_second_with_1_mol_per_L_of_etchant_with_its_parts_together": {"ωB97M-V": 0.9, "PBE0-D3(BJ)": 0.9, "r²SCAN-D4": 1.7, "LC-ωPBE-D3(BJ)": 0.2, "ωB97M-V in C-PCM": -0.7}}, {"celsius": 80, "barrier_by_ωB97M-V_kJ_per_mol": 80.7, "log10_of_the_rate_per_second_with_1_mol_per_L_of_etchant_with_its_parts_together": {"ωB97M-V": 0.9, "PBE0-D3(BJ)": 0.9, "r²SCAN-D4": 1.6, "LC-ωPBE-D3(BJ)": 0.4, "ωB97M-V in C-PCM": -0.4}}], "net_reaction": {"about": "That bond's reaction with the neutral reagent, between separate molecules in the continuum with no explicit water, each at 1 mol/L but for water, which is pure. Against eight measured equilibria, ωB97M-V's net reactions are 28 kJ/mol (109%) too favourable for the four in which HF replaces a borate's OH, and 6 (47%) off on average for the rest. Against the NBS tables (Wagman et al., J. Phys. Chem. Ref. Data 11, Suppl. 2, 1982), ωB97M-V in SMD hydrates a lone HF 14 kJ/mol (43%) too weakly, and a water 4 kJ/mol (16%) too strongly, which by itself makes the side with HF too high.", "smiles": "F + O[Si](O)(O)O[Si](F)(O[Si](O)(O)O)O[Si](O)(O)O >> O[Si](O)(O)O + O[Si](O)(O)O[Si](F)(F)O[Si](O)(O)O", "free_energy_at_25_C_kJ_per_mol": {"ωB97M-V": -15.2, "PBE0-D3(BJ)": -9.4, "r²SCAN-D4": -15.6, "LC-ωPBE-D3(BJ)": -10.3, "CCSD(T)": -14.7, "ωB97M-V in C-PCM": -9.6}, "energy_without_thermal_terms_by_ωB97M-V_kJ_per_mol": 5.0}, "other_saddles_or_held_points": {"about": "These are the structures' own B3LYP-D4 energies, with no thermal terms, above the reactants' complex. None is on the paths above.", "list": [{"between": ["the products' complex", "an adduct"], "is_a_saddle": true, "energy_kJ_per_mol": 38.7, "changing_bonds_ang": ["Si–O 2.18"]}, {"between": ["intermediate 1", "an adduct"], "is_a_saddle": true, "energy_kJ_per_mol": 69.0, "changing_bonds_ang": ["O–H 1.25", "O–H 1.17"]}]}, "starts_in_the_search": 11002, "series": ["SiF–OSi(OH)₃, with F or OSi(OH)₃ on the centre, in which what changes is the number of OSi(OH)₃ groups on the centre", "Si(OSi(OH)₃)₂F–OSi(OH)₃ with each etchant"], "structures_ang": {"the separate cluster": ["O 1.447 1.631 1.562", "Si 2.224 1.327 0.147", "O 2.985 -0.105 0.112", "O 3.304 2.518 -0.088", "O 1.029 1.376 -0.967", "Si -0.309 0.701 -1.556", "F -0.598 1.353 -2.981", "O -1.577 1.007 -0.609", "Si -2.195 1.024 0.904", "O -2.295 -0.567 1.300", "O -3.701 1.633 0.920", "O -1.255 1.888 1.903", "O -0.114 -0.884 -1.768", "Si -0.033 -2.355 -1.057", "O -1.381 -2.660 -0.209", "O 0.190 -3.532 -2.154", "O 1.323 -2.264 -0.135", "H 1.941 1.616 2.397", "H 2.442 -0.926 0.035", "H 3.981 2.428 -0.775", "H -2.549 -0.827 2.199", "H -3.829 2.592 0.853", "H -0.273 1.814 1.831", "H -1.755 -1.947 0.363", "H -0.559 -3.847 -2.684", "H 1.557 -2.996 0.456"], "the reactants' complex": ["O -1.532 -2.012 1.183", "Si -1.765 -2.068 -0.436", "O -0.388 -2.707 -1.037", "O -3.114 -2.880 -0.843", "O -1.999 -0.572 -1.040", "Si -1.435 0.922 -1.265", "F -2.487 1.680 -2.199", "O -0.024 0.896 -2.041", "Si 1.284 0.142 -2.646", "O 2.438 -0.027 -1.507", "O 1.984 1.030 -3.808", "O 0.716 -1.316 -3.152", "O -1.340 1.739 0.108", "Si -0.730 2.140 1.572", "O 0.651 1.274 1.816", "O -1.785 1.806 2.745", "O -0.436 3.738 1.626", "F 1.543 4.101 -0.320", "O 0.766 -1.274 2.151", "O -3.192 -0.526 2.631", "O 2.716 2.015 0.236", "O 2.085 -2.157 0.123", "H -2.207 -1.528 1.741", "H -0.073 -2.373 -1.910", "H -3.217 -3.807 -0.579", "H 2.388 -0.815 -0.902", "H 1.452 1.398 -4.531", "H 1.284 -1.891 -3.689", "H 1.469 1.521 1.310", "H -2.317 0.972 2.717", "H 0.218 4.084 0.987", "H 3.622 2.116 0.568", "H 0.737 -0.258 2.063", "H -0.143 -1.599 1.838", "H 1.411 -1.614 1.438", "H -3.395 -0.889 3.509", "H -4.056 -0.398 2.203", "H 2.070 3.272 -0.151", "H 2.728 1.297 -0.450", "H 2.774 -2.836 0.213", "H 1.299 -2.598 -0.275"], "saddle 1": ["O -0.701 3.081 -2.772", "Si 0.081 1.994 -1.848", "O 0.649 2.817 -0.546", "O 1.365 1.303 -2.594", "O -0.873 0.761 -1.433", "Si -1.688 -0.096 -0.322", "F -3.260 -0.280 -0.577", "O -1.795 0.989 0.929", "Si -1.662 2.150 2.005", "O -0.347 1.748 2.936", "O -1.364 3.525 1.151", "O -2.904 2.311 3.037", "O -0.920 -1.335 0.395", "Si 0.299 -1.635 1.440", "O 0.520 -3.229 1.585", "O 0.012 -1.082 2.942", "O 1.637 -0.833 0.886", "F -1.748 -1.547 -1.992", "O 0.218 -2.777 -2.359", "O 1.928 1.633 1.435", "O 2.195 -1.130 -1.680", "O 0.188 -4.808 -0.592", "H -1.198 2.790 -3.552", "H -0.021 3.293 0.005", "H 2.037 1.860 -3.016", "H -0.232 2.162 3.807", "H -1.352 4.385 1.601", "H -3.763 2.641 2.730", "H 0.402 -3.826 0.806", "H -0.087 -0.117 3.074", "H 1.908 -0.965 -0.070", "H -0.754 -2.164 -2.167", "H 1.875 0.620 1.215", "H 0.229 -3.552 -1.733", "H 1.001 -2.199 -2.125", "H 1.592 2.116 0.614", "H 1.218 1.779 2.123", "H 1.995 -0.251 -2.084", "H 3.101 -1.357 -1.940", "H 0.875 -5.483 -0.718", "H -0.654 -5.293 -0.595"], "intermediate 1": ["O 2.110 1.420 -1.952", "Si 0.537 1.884 -1.859", "O 0.070 2.823 -3.109", "O 0.404 2.834 -0.522", "O -0.299 0.518 -1.795", "Si -1.361 -0.514 -1.052", "F -2.895 -0.638 -1.606", "O -1.843 0.631 0.131", "Si -2.500 1.787 0.977", "O -1.680 1.753 2.427", "O -2.188 3.198 0.178", "O -4.075 1.654 1.367", "O -0.794 -1.585 0.089", "Si -0.081 -1.532 1.537", "O 0.323 -3.091 1.845", "O -0.989 -0.994 2.773", "O 1.251 -0.555 1.460", "F -0.952 -1.716 -2.273", "O 1.374 -2.776 -2.004", "O 0.967 1.956 1.876", "O 2.713 -0.934 -0.751", "O 1.018 -4.639 -0.330", "H 2.806 2.089 -2.043", "H -0.064 2.423 -3.982", "H -0.497 3.197 -0.330", "H -2.028 2.243 3.189", "H -2.560 4.035 0.497", "H -4.756 1.796 0.692", "H 0.722 -3.323 2.697", "H -1.249 -0.049 2.795", "H 1.863 -0.688 0.682", "H 0.464 -2.374 -2.152", "H 1.150 0.949 1.738", "H 1.253 -3.563 -1.329", "H 1.939 -2.066 -1.542", "H 0.889 2.355 0.946", "H 0.041 2.000 2.254", "H 2.624 -0.072 -1.229", "H 3.664 -1.100 -0.650", "H 1.823 -5.153 -0.154", "H 0.803 -4.179 0.515"], "saddle 2": ["O -0.157 -2.237 -0.432", "Si -0.640 -1.386 -1.746", "O -2.194 -1.768 -2.144", "O 0.380 -1.724 -2.964", "O -0.666 0.200 -1.470", "Si -0.727 1.508 -0.484", "F -1.748 2.709 -0.874", "O 0.131 1.554 0.912", "Si 1.467 1.355 1.795", "O 2.844 1.682 0.955", "O 1.572 -0.210 2.253", "O 1.407 2.324 3.098", "O -2.147 0.746 0.447", "Si -2.141 -0.007 1.909", "O -0.998 -1.180 1.972", "O -1.929 1.141 3.048", "O -3.530 -0.849 2.067", "F 0.508 2.281 -1.371", "O 2.043 0.519 -2.874", "O 2.423 -2.006 0.390", "O 3.546 -0.099 -0.897", "O -3.871 0.030 -1.099", "H -0.553 -1.998 0.442", "H -2.472 -2.693 -2.229", "H 1.064 -1.033 -3.118", "H 3.016 2.589 0.655", "H 1.972 -0.886 1.646", "H 0.549 2.497 3.514", "H -0.080 -0.912 2.215", "H -1.962 0.887 3.983", "H -4.381 -0.389 2.024", "H 2.982 0.133 -1.726", "H 2.493 0.919 -3.636", "H 1.464 1.216 -2.494", "H -3.092 0.429 -0.344", "H 1.531 -2.240 0.029", "H 2.884 -2.837 0.587", "H 3.378 0.631 -0.228", "H 3.148 -0.941 -0.469", "H -3.396 -0.685 -1.612", "H -4.119 0.728 -1.730"], "the products' complex": ["O -1.204 0.539 -4.462", "Si -0.295 0.556 -3.122", "O 1.262 0.852 -3.516", "O -0.887 1.653 -2.065", "O -0.267 -0.915 -2.419", "Si -0.003 -1.962 -1.248", "F 1.453 -2.593 -1.385", "O -0.229 -1.364 0.216", "Si -0.374 -1.625 1.828", "O -1.914 -2.123 2.023", "O 0.670 -2.771 2.306", "O -0.157 -0.206 2.606", "O 2.320 0.322 -0.980", "Si 2.130 1.467 0.159", "O 3.345 2.542 -0.048", "O 0.698 2.250 0.011", "O 2.165 0.726 1.617", "F -0.984 -3.202 -1.468", "O -3.456 -1.222 -0.129", "O -2.865 1.232 -0.344", "O 3.193 -1.741 1.939", "O -1.427 1.980 1.658", "H -2.172 0.510 -4.411", "H 1.500 1.665 -3.990", "H -0.278 1.956 -1.335", "H -2.289 -2.291 2.901", "H 1.629 -2.537 2.247", "H 0.710 0.237 2.413", "H 3.328 3.377 0.444", "H -0.016 2.207 0.699", "H 2.690 -0.112 1.724", "H -3.049 -1.601 0.682", "H -4.412 -1.353 -0.032", "H 2.266 0.558 -1.928", "H -3.104 0.223 -0.253", "H -2.371 1.527 0.500", "H -2.203 1.345 -1.089", "H 3.850 -1.864 2.643", "H 3.610 -2.097 1.137", "H -1.740 2.653 2.283", "H -1.122 1.203 2.187"]}, "run_times": ["search by a learned potential (OrbMol-v2) plus a model of solvation (41 atoms): 799 s on 32 vCPUs (AMD EPYC).", "convergence of saddles, with the descents to their ends, by B3LYP-D4 in C-PCM water, in PySCF, 5 runs (41 atoms): 613 to 2,962 s each on 32 vCPUs (AMD EPYC).", "relaxation of the lowest candidates by B3LYP-D4 in C-PCM water, in PySCF, 3 runs (41 atoms): 1,387 to 1,953 s each on 32 vCPUs (AMD EPYC, Intel Xeon).", "vibrations by B3LYP-D4 in C-PCM water, in PySCF, 16 runs (26 to 41 atoms): 688 to 2,272 s each on 32 vCPUs (AMD EPYC, Intel Xeon).", "def2-TZVPD single points in PySCF, in four functionals in SMD water, and in ωB97M-V also in C-PCM and a vacuum, 7 runs (41 atoms): 1,268 to 1,717 s each on 16 vCPUs (AMD EPYC, Intel Xeon).", "search by a learned potential (OrbMol-v2) plus a model of solvation, 3 runs (15 to 26 atoms): 249 to 701 s each on 16 vCPUs (AMD EPYC).", "relaxation of the lowest candidates by B3LYP-D4 in C-PCM water, in PySCF (26 atoms): 1,121 s on 16 vCPUs (AMD EPYC).", "relaxation of the lowest candidates by B3LYP-D4 in C-PCM water, in PySCF, 3 runs (2 to 15 atoms): 12 to 165 s each on 4 vCPUs (AMD EPYC, Intel Xeon).", "vibrations by B3LYP-D4 in C-PCM water, in PySCF, 3 runs (2 to 15 atoms): 7 to 311 s each on 4 vCPUs (AMD EPYC).", "search by a learned potential (OrbMol-v2) plus a model of solvation, 2 runs (2 to 9 atoms): 11 to 208 s each on 4 vCPUs (AMD EPYC).", "relaxation of the lowest candidates by B3LYP-D4 in C-PCM water, in PySCF (19 atoms): 353 s on 8 vCPUs (Intel Xeon).", "vibrations by B3LYP-D4 in C-PCM water, in PySCF (19 atoms): 598 s on 16 vCPUs (Intel Xeon).", "def2-TZVPD single points in PySCF, in four functionals in SMD water, and in ωB97M-V also in C-PCM and a vacuum (26 atoms): 890 s on 8 vCPUs (Intel Xeon).", "def2-TZVPD single points in PySCF, in four functionals in SMD water, and in ωB97M-V also in C-PCM and a vacuum, 4 runs (2 to 19 atoms): 11 to 899 s each on 4 vCPUs (AMD EPYC, Intel Xeon)."]}